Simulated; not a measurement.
{"formula": "Na2MnIr2S6", "space_group": "C2/m", "property": "refractive index and optical absorption", "method": {"name": "r²SCAN by independent particles, moved to HSE06's gap, without excitons, local fields, phonons or spin–orbit coupling", "program": "dft", "known_error": "We have no test on magnets, and in our tests on 54 other crystals with direct gaps over 1.2 eV, it missed the refractive index measured below the gap by 3% on average."}, "notes": ["In a magnet one shift for all transitions is crude, and those within an ion's own shell, which colour many such crystals, are missing. If p, d or f levels of Ir form a band edge, spin–orbit coupling mixes them, which can brighten a weak or forbidden transition, though not one that parity forbids, and can shrink the spread between polarisations.", "Spin–orbit coupling, which is left out, narrows the band gap by an estimated 0.11 eV, and may move the onsets by as much.", "HSE06 can hold up moments and open a false gap in a compound that is really a metal, as many with one d electron or a mixed valence are.", "The onsets share the error of HSE06's gap. In our tests on 44 magnetic insulators of 3d metals, HSE06 missed the measured gap, mostly an edge of absorption, by 0.7 eV on average, and was usually too wide.", "The remaining notes are on the crystal's structure and ground state.", "With spin–orbit coupling a gap in r²SCAN is usually too narrow, so it needn't be nearer the real one than the gap without.", "r²SCAN can choose the wrong magnetic order, or give one to a crystal that really has none."], "caution": "The crystal's structure or ground state is in some doubt; see the notes after the results.", "values": {"refractive_index_at_long_wavelengths": 3.28, "electronic_permittivity": 10.7, "refractive_index_at_589_nm": 3.47, "refractive_index_at_589_nm_by_polarisation": {"nearly perpendicular to the ab plane": 2.6, "along b": 3.84, "at 6° from a": 3.84}, "birefringence_at_long_wavelengths": 0.892, "birefringence_at_589_nm": 1.236, "abbe_number": null, "onset_of_direct_absorption_at_1_per_μm_eV": 1.05, "onset_above_band_gap_eV": 0.09, "onset_of_direct_absorption_at_10_per_μm_eV": 1.14, "direct_absorption_at_589_nm_per_μm": 14, "efficiency_of_an_ideal_solar_cell_0.5_μm_thick_by_direct_absorption_percent": 28.1}, "structure": {"cell": {"a": 6.137, "b": 10.663, "c": 6.793, "beta": 107.66}, "sites": [["Na", "4g", 0, 0.1658, 0], ["Mn", "2c", 0, 0, 0.5], ["Ir", "4h", 0, 0.3326, 0.5], ["S", "4i", 0.2687, 0, 0.3108], ["S", "8j", 0.2304, 0.1671, 0.6896]], "relaxed_in": "r²SCAN", "starting_structure": "a calculated one from the Alexandria database"}, "ground_state": {"method": "r²SCAN", "program": "dft", "energy_above_hull_meV_per_atom": 33, "magnetic_order": "antiferromagnetic"}, "notes_on_the_results": {"notes": ["Every transition is moved up by 0.40 eV, which makes the least direct gap 1.04 eV, as in HSE06. The band gap in HSE06 is 0.96 eV, and without phonons nothing is absorbed between the two.", "The transition across r²SCAN's least direct gap is weak: its Kane energy 2|p|²/m is 0.22 eV, as a mean over polarisations. The first transition at that point whose mean Kane energy is 1 eV or more lies 1.65 eV higher.", "Some polarisation reaches 1 per μm at 1.04 eV, and at 1.18 eV all of them do, a spread of 0.14 eV. The first polarisation lies at 31° from a and the last at 22° from c, 81° apart.", "Up to 8 eV, the mean ε₂, smoothed by 0.1 eV, has peaks of 8.6 at 1.4 eV, 7.8 at 2.5 eV, 8.5 at 4.0 eV and 6.6 at 6.2 eV.", "Light of 589 nm lies above the direct gap, so the index there is the real part of a complex one, which we haven't tested and which can change fast with the wavelength. The mean index doesn't rise from 656 nm to 486, where it is 3.17 and 2.91, so it has no Abbe number.", "Sunlight (AM1.5G) offers 50.6 mA/cm² above the band gap of 0.96 eV, of which a film 500 nm thick on a mirror, with no reflection at its front, absorbs 45.8 by direct transitions. With only the radiative loss of a perfect absorber with that gap, a film's efficiency would be 28.1%.", "The remaining notes are on the crystal's structure and ground state.", "Without a U, the gap in r²SCAN of a compound with moments on an open d shell can be several times too narrow."]}, "run_times": {"this_property": ["HSE06 single point with band energies (22 atoms, 24 k-points, bands at 5 k-points, spin-polarised): 1.7 min on 16 vCPUs (Intel Xeon).", "PBEsol+U single point (22 atoms, 9 k-points, spin-polarised): 22 s on 4 vCPUs (Intel Xeon).", "HSE06 single point (22 atoms, 24 k-points, spin-polarised): 31 s on 16 vCPUs (AMD EPYC).", "r²SCAN single point with independent-particle optics (22 atoms, 96 k-points, 48-point k-mesh for the optics, 216 bands, k·p interpolation between the k-points, spin-polarised): 2.3 min on 16 vCPUs (Intel Xeon).", "r²SCAN single point with independent-particle optics (22 atoms, 96 k-points, 1 k-point for the optics, 61 empty bands, spin-polarised): 2.3 min on 16 vCPUs (Intel Xeon).", "Together these used 1.9 vCPU-hours."]}}